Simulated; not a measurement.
{"formula": "Sr2MgSnS5", "space_group": "Cmc2_1", "property": "band gap under pressure", "method": {"name": "r²SCAN, from cells of slightly less and more volume with the shape and atoms relaxed, at 0 K", "program": "dft", "known_error": "In our tests of r²SCAN on nine mostly stiff crystals without moments, the gap's dE/d ln V was on average 1.0 eV from the measured one and its dE/dP 7 meV per GPa, though a soft crystal's error per GPa can be many times that."}, "notes": ["The slopes leave out spin–orbit coupling, which can change them."], "caution": "Some of these results are doubtful; see the notes after them.", "structure": {"cell": {"a": 3.914, "b": 18.247, "c": 12.132}, "sites": [["Sr", "4a", 0, 0.1267, 0], ["Sr", "4a", 0, 0.133, 0.3655], ["Mg", "4a", 0, 0.2244, 0.6457], ["Sn", "4a", 0, 0.4398, 0.2332], ["S", "4a", 0, 0.0389, 0.6158], ["S", "4a", 0, 0.2922, 0.0144], ["S", "4a", 0, 0.3167, 0.3003], ["S", "4a", 0, 0.3561, 0.6786], ["S", "4a", 0, 0.4993, 0.9044]], "relaxed_in": "r²SCAN", "starting_structure": "a calculated one from the Alexandria database"}, "values": {"gap_slope_with_pressure_meV_per_GPa": -7.6, "gap_slope_with_log_volume_eV": 0.32, "least_direct_gap_slope_with_log_volume_eV": 0.32, "hydrostatic_bulk_modulus_GPa": 41.8}, "ground_state": {"method": "r²SCAN", "program": "dft", "energy_above_hull_meV_per_atom": 67, "band_gap_eV": 1.0, "band_gap_with_spin_orbit_eV": 0.99, "magnetic_order": "none"}, "notes_on_the_results": {"notes": ["With 2% less and more volume (steps of 0.02 in ln V), and the shape and atoms relaxed, the pressure changes by +0.87 and −0.80 GPa, which is a bulk modulus of 41.8 GPa. Each 1% of volume changes a by 0.18%, b by 0.59% and c by 0.22%.", "The r²SCAN gap changes by −4 meV when squeezed and by +8 meV when stretched, so dE/d ln V is 0.32 eV and dE/dP is −7.6 meV per GPa. The two sides differ, so that slope is rough.", "The gap stays direct, so the least direct gap has nearly the same slope.", "A slope of under 1 eV in the volume is within the method's error, so even its sign is unsure.", "The remaining notes are on the crystal's structure and ground state.", "At its size, the gap in r²SCAN is typically 20 to 40% too narrow, by our tests, and can be under half the real one."]}, "run_times": {"this_property": ["r²SCAN relaxation in a fixed cell, 8 runs (18 atoms, 80 k-points): from 19 s (4 steps) to 36 s (6 steps) on 16 vCPUs (AMD EPYC), summing to 3.8 min.", "r²SCAN single point with band energies, 3 runs (18 atoms, bands at 54 k-points): from 16 s (20 k-points) to 19 s (80 k-points) on 16 vCPUs (AMD EPYC), summing to 54 s.", "Together these used 76 vCPU-minutes."]}}